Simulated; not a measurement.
{"material": "amorphous SiO₂/largely crystalline HfO₂ with an oxide layer of 75% Gd and 25% V", "family": "dipole layers between amorphous silica and largely crystalline hafnia", "design": {"dopant": "V", "codopant": "Gd", "share": 75}, "added_cations_1e14_per_cm2": {"Gd": 5.44, "V": 1.81}, "method": "Learned potentials made this structure. NEP89 quenched the two films, and PET-MAD relaxed them, and then, with every mass set to 25 u, melted the middle of the stack at 5000 K, held it at 3200 K for 4.5 ps, cooled it to 1400 K in 9 ps and then to 100 K, and relaxed it. r²SCAN in VASP at 420 eV (PAW, Γ point, dipole correction) then relaxed it for up to 12 steps, towards 0.12 eV/Å. Atoms tagged 0 stayed where the potentials put them, and those tagged 2 moved as one body. A threshold shift is the vacuum step of a blank, which is the same stack with a layer of HfO₂, less this stack's. The learned potential is poor for open 4f shells, so it melted Y in place of Gd, and only the DFT relaxation tells the two apart. There Gd is trivalent, with its 4f electrons held in the core, so their levels are left out of the gap. Our DFT code has no PAW file of Eu, Gd or Yb with 4f in the core, so VASP calculated these cells. The undoped ones are our DFT code's.", "check_against_measurements": "This method missed its check: for six elements, differences between mean shifts were 0.32 V off, where 0.25 was allowed and predicting no change gives 0.44. That supports a large change's direction, and not its size. The other quantities are unchecked. Measured with Gd alone, in other stacks: about −0.35 V from a cap of unknown dose, though +0.11 V without the gate's silicon overlayer (Caraveo-Frescas et al., Applied Physics Letters, 2012). No measured shift was compared for V.", "limits": "There is no silicon channel, gate metal or fixed charge, and the layer was put at the interface by hand. The potentials have no explicit long-range electrostatics. PET-MAD's energies favour large dipoles more than r²SCAN's do, so it probably exaggerates differences between layers. The slab's free faces can set its gap. The melt's height is fixed by an assumed volume for each oxide, which the added thickness mostly repeats.", "note": "This is one small glass. Its step scatters from glass to glass by 0.6 to 1.2 V, depending on the layer, so only the mean of many is a prediction. A state's shares are of its weight inside VASP's PAW spheres, and another division would give other shares.", "zero_of_the_shifts": "The blank only adds HfO₂ to HfO₂, which should shift nothing, yet its vacuum step lies 0.26 ± 0.05 V from that of the stack with no layer, for an unknown cause. So the zero of these shifts is unsure by about that much, and those from the blank were mostly more negative than the measured ones.", "threshold_shift_of_all_cells_V": {"mean": -0.349, "standard_error": 0.066, "cells": 128, "mean_from_the_stack_with_no_layer": -0.084}, "r2SCAN": {"vacuum_step_hafnia_less_silica_eV": -0.389, "slab_gap_eV": 2.1, "highest_filled_state_shares": {"Si": 0.0, "O": 0.95, "Hf": 0.05, "Gd": 0.0, "V": 0.0}, "lowest_empty_state_shares": {"Si": 0.01, "O": 0.18, "Hf": 0.0, "Gd": 0.03, "V": 0.78}, "threshold_shift_V": -1.007, "largest_force_left_eV_per_angstrom": 0.271, "dopants": {"Gd": {"effective_coordination_number": 5.11, "oxygen_bond_angstrom": 2.282, "share_of_its_oxygens_on_Si": 0.36, "share_of_its_oxygens_on_Hf": 0.45}, "V": {"effective_coordination_number": 4.06, "oxygen_bond_angstrom": 1.75, "share_of_its_oxygens_on_Si": 0.33, "share_of_its_oxygens_on_Hf": 0.33}}, "Si_O_Si_bridges": 42, "oxygens_on_one_Si": 12, "O_O_bonds": 0}, "structure_from_the_learned_potentials": {"cell_angstrom": [10.5, 10.5, 29.0], "elements": "Si O O Si O O O O O O O O O O Si O O O O Si O Si O Si O O O Si O O Si O Si Si O O O O O Si O O Si Si Si Si Si O O O O O O Si Si O O O Si Si Si Si O O O O O O Si Si O O O O Hf O O Hf Hf O O Hf O O O O O Hf Hf O O Hf Hf O O Hf O O O O O Hf O O O Hf Hf Hf O O Hf O O O Hf O O O O O O O O Hf O Hf Hf Hf Hf O O O O O O O O Hf Hf Hf Hf O O O O O Gd O V Gd Gd O O O Gd Gd O O O O O O V Gd O O", "tags": "1001111100110100100000001010110110011001000101000001100100111100111110012212212222211111122211212111212122211212122211221122112121112212122211111111111111111111111111", "positions_angstrom": [[5.464, 5.18, 9.645], [6.033, 1.217, 6.061], [3.886, 8.082, 8.376], [3.35, 8.621, 13.408], [1.109, 1.0, 12.049], [2.589, 8.261, 12.011], [10.116, 0.51, 9.649], [6.971, 4.713, 10.07], [4.447, 2.524, 7.787], [1.002, 2.716, 5.024], [3.69, 2.77, 12.228], [7.604, 2.603, 11.28], [8.086, 0.843, 7.746], [0.645, 6.494, 11.61], [3.244, 1.565, 8.317], [6.092, 9.52, 7.593], [1.717, 4.107, 11.074], [9.304, 9.105, 7.795], [6.905, 5.936, 5.789], [1.547, 9.244, 5.628], [5.449, 5.414, 8.04], [9.769, 4.477, 8.256], [0.288, 3.91, 7.156], [2.596, 6.413, 5.75], [7.02, 8.128, 11.801], [10.462, 9.365, 5.348], [7.907, 9.745, 9.878], [6.982, 0.121, 6.763], [2.682, 8.029, 14.706], [4.27, 4.192, 10.074], [2.14, 1.703, 5.638], [9.466, 4.456, 11.401], [3.335, 3.595, 18.565], [4.805, 9.402, 8.564], [7.857, 9.764, 5.694], [8.959, 3.354, 9.092], [3.618, 10.232, 13.576], [8.753, 5.523, 7.566], [1.642, 5.239, 5.152], [3.137, 3.291, 10.826], [5.622, 3.816, 5.888], [9.032, 7.354, 5.732], [8.516, 5.862, 6.002], [7.73, 1.321, 12.219], [4.952, 2.414, 6.236], [0.02, 0.21, 11.218], [9.152, 8.893, 6.16], [4.192, 6.049, 5.731], [2.104, 0.169, 5.086], [2.278, 7.878, 5.046], [9.487, 4.816, 5.141], [2.824, 2.05, 9.788], [1.573, 7.881, 9.567], [5.515, 5.344, 6.404], [2.284, 7.912, 8.128], [5.306, 9.41, 10.09], [2.138, 6.531, 7.306], [2.01, 1.713, 7.275], [8.903, 10.34, 8.768], [1.27, 7.929, 11.154], [0.426, 5.061, 10.878], [8.256, 3.84, 10.471], [3.814, 0.082, 8.155], [1.738, 9.137, 7.231], [0.175, 5.314, 9.305], [9.138, 0.518, 12.136], [4.932, 8.127, 13.234], [6.566, 0.229, 11.857], [6.716, 9.367, 10.88], [0.465, 4.179, 5.566], [3.65, 2.209, 5.289], [10.446, 5.838, 17.735], [7.19, 10.113, 23.91], [1.942, 3.102, 23.927], [4.996, 8.512, 19.61], [1.942, 10.107, 23.915], [4.386, 6.599, 23.976], [1.786, 8.443, 19.735], [5.815, 3.102, 22.436], [9.63, 3.106, 23.973], [7.19, 3.109, 23.903], [0.57, 10.107, 22.443], [9.631, 6.609, 23.967], [8.534, 4.909, 19.237], [3.322, 9.667, 19.753], [8.265, 7.282, 16.584], [5.773, 10.335, 16.193], [6.529, 4.907, 19.745], [8.411, 5.328, 17.08], [1.942, 6.609, 23.926], [4.386, 3.097, 23.971], [0.572, 3.108, 22.452], [0.108, 4.95, 19.501], [9.613, 3.446, 16.948], [9.955, 4.857, 22.158], [7.031, 1.211, 19.799], [1.978, 8.355, 21.964], [0.713, 1.179, 17.916], [1.077, 0.156, 15.293], [7.548, 9.026, 14.626], [7.226, 8.356, 21.958], [0.995, 4.351, 16.296], [9.953, 8.358, 22.152], [3.349, 7.27, 18.981], [1.981, 4.859, 21.97], [8.484, 8.357, 23.54], [3.234, 1.35, 23.549], [7.279, 9.12, 16.827], [3.332, 2.192, 19.362], [7.228, 4.865, 21.954], [5.058, 1.685, 16.698], [4.385, 10.099, 23.974], [0.704, 6.668, 20.278], [9.631, 10.107, 23.966], [8.481, 1.357, 23.538], [7.225, 1.358, 21.952], [1.606, 3.028, 15.059], [5.831, 6.722, 20.3], [9.954, 1.36, 22.154], [4.698, 1.35, 22.152], [3.232, 0.619, 16.89], [7.544, 10.135, 18.473], [4.704, 4.853, 22.161], [3.234, 8.349, 23.549], [6.11, 3.018, 20.264], [4.319, 6.18, 17.622], [8.482, 4.857, 23.541], [1.581, 1.418, 19.897], [5.816, 10.103, 22.441], [0.59, 3.068, 20.34], [5.851, 10.163, 20.364], [10.341, 5.629, 15.231], [1.978, 1.362, 21.964], [4.702, 8.351, 22.158], [10.206, 8.232, 14.38], [7.192, 6.608, 23.92], [8.889, 0.08, 16.327], [0.572, 6.608, 22.449], [5.821, 6.603, 22.446], [3.237, 4.85, 23.554], [8.928, 1.649, 17.555], [6.842, 2.056, 17.699], [7.155, 5.809, 12.798], [6.393, 5.366, 17.774], [1.392, 9.0, 17.615], [7.442, 1.714, 13.737], [9.503, 10.163, 14.332], [0.734, 10.106, 20.287], [5.697, 6.652, 12.336], [1.063, 7.449, 15.899], [5.798, 10.316, 14.03], [4.054, 3.396, 17.122], [8.9, 1.695, 19.489], [7.529, 4.871, 15.294], [2.495, 1.67, 13.633], [6.259, 3.894, 13.898], [2.669, 5.849, 16.517], [4.241, 4.812, 19.163], [5.255, 6.482, 10.625], [4.772, 5.484, 13.121], [5.531, 8.007, 17.717], [5.049, 2.127, 14.817], [1.636, 0.103, 16.879], [8.554, 6.851, 14.304], [0.168, 9.098, 11.391], [1.768, 4.062, 18.324]]}, "structure_after_r2SCAN": {"cell_angstrom": [10.5, 10.5, 29.0], "elements": "Si O O Si O O O O O O O O O O Si O O O O Si O Si O Si O O O Si O O Si O Si Si O O O O O Si O O Si Si Si Si Si O O O O O O Si Si O O O Si Si Si Si O O O O O O Si Si O O O O Hf O O Hf Hf O O Hf O O O O O Hf Hf O O Hf Hf O O Hf O O O O O Hf O O O Hf Hf Hf O O Hf O O O Hf O O O O O O O O Hf O Hf Hf Hf Hf O O O O O O O O Hf Hf Hf Hf O O O O O Gd O V Gd Gd O O O Gd Gd O O O O O O V Gd O O", "tags": "1001111100110100100000001010110110011001000101000001100100111100111110012212212222211111122211212111212122211212122211221122112121112212122211111111111111111111111111", "positions_angstrom": [[5.416, 5.148, 9.635], [6.033, 1.217, 6.061], [3.886, 8.082, 8.376], [3.146, 8.517, 13.411], [1.05, 1.029, 12.012], [2.492, 8.215, 11.958], [10.031, 0.523, 9.696], [6.908, 4.663, 10.08], [4.447, 2.524, 7.787], [1.002, 2.716, 5.024], [3.65, 2.773, 12.292], [7.579, 2.517, 11.218], [8.086, 0.843, 7.746], [0.559, 6.477, 11.582], [3.244, 1.565, 8.317], [6.092, 9.52, 7.593], [1.67, 4.07, 11.103], [9.304, 9.105, 7.795], [6.905, 5.936, 5.789], [1.547, 9.244, 5.628], [5.449, 5.414, 8.04], [9.769, 4.477, 8.256], [0.288, 3.91, 7.156], [2.596, 6.413, 5.75], [6.917, 8.055, 11.834], [10.462, 9.365, 5.348], [7.889, 9.658, 9.881], [6.982, 0.121, 6.763], [2.453, 7.804, 14.631], [4.221, 4.168, 10.089], [2.14, 1.703, 5.638], [9.411, 4.409, 11.382], [2.691, 3.383, 18.647], [4.805, 9.402, 8.564], [7.857, 9.764, 5.694], [8.918, 3.357, 9.059], [3.336, 10.127, 13.641], [8.753, 5.523, 7.566], [1.642, 5.239, 5.152], [3.097, 3.266, 10.861], [5.622, 3.816, 5.888], [9.032, 7.354, 5.732], [8.516, 5.862, 6.002], [7.62, 1.294, 12.231], [4.952, 2.414, 6.236], [-0.073, 0.213, 11.266], [9.152, 8.893, 6.16], [4.192, 6.049, 5.731], [2.104, 0.169, 5.086], [2.278, 7.878, 5.046], [9.487, 4.816, 5.141], [2.834, 2.029, 9.803], [1.519, 7.886, 9.539], [5.515, 5.344, 6.404], [2.284, 7.912, 8.128], [5.289, 9.384, 10.086], [2.138, 6.531, 7.306], [2.01, 1.713, 7.275], [8.868, 10.319, 8.786], [1.163, 7.913, 11.116], [0.376, 5.024, 10.894], [8.203, 3.79, 10.451], [3.814, 0.082, 8.155], [1.738, 9.137, 7.231], [0.175, 5.281, 9.315], [9.057, 0.521, 12.22], [4.754, 8.092, 13.235], [6.517, 0.156, 11.841], [6.689, 9.297, 10.886], [0.465, 4.179, 5.566], [3.65, 2.209, 5.289], [9.774, 5.57, 17.746], [6.47, 9.977, 23.946], [1.223, 2.966, 23.963], [4.344, 8.375, 19.725], [1.223, 9.971, 23.951], [3.666, 6.463, 24.012], [1.145, 8.298, 19.827], [5.095, 2.966, 22.472], [8.91, 2.97, 24.009], [6.47, 2.974, 23.939], [-0.15, 9.972, 22.48], [8.912, 6.473, 24.003], [7.888, 4.727, 19.317], [2.679, 9.494, 19.908], [7.681, 7.062, 16.666], [5.36, 10.184, 16.188], [5.899, 4.736, 19.834], [7.745, 5.115, 17.182], [1.222, 6.473, 23.962], [3.666, 2.961, 24.007], [-0.148, 2.972, 22.488], [-0.534, 4.812, 19.551], [8.995, 3.218, 16.937], [9.235, 4.721, 22.194], [6.456, 1.072, 19.872], [1.259, 8.219, 22.0], [0.176, 1.022, 17.937], [0.739, -0.07, 15.333], [7.183, 8.869, 14.713], [6.507, 8.22, 21.995], [0.372, 4.121, 16.359], [9.233, 8.222, 22.188], [2.722, 7.125, 19.086], [1.262, 4.724, 22.007], [7.765, 8.221, 23.577], [2.514, 1.214, 23.585], [6.794, 8.952, 16.894], [2.578, 2.056, 19.554], [6.508, 4.729, 21.99], [4.578, 1.486, 16.739], [3.666, 9.964, 24.01], [0.002, 6.548, 20.314], [8.912, 9.971, 24.002], [7.762, 1.221, 23.574], [6.506, 1.222, 21.988], [1.118, 2.833, 15.145], [5.14, 6.538, 20.346], [9.234, 1.224, 22.19], [3.979, 1.214, 22.188], [2.812, 0.362, 17.04], [7.044, 10.057, 18.492], [3.984, 4.717, 22.197], [2.514, 8.213, 23.585], [5.484, 2.851, 20.308], [3.763, 6.064, 17.781], [7.762, 4.721, 23.577], [0.815, 1.299, 19.96], [5.096, 9.967, 22.477], [-0.127, 2.965, 20.4], [5.233, 10.041, 20.375], [10.017, 5.468, 15.195], [1.258, 1.226, 22.0], [3.982, 8.215, 22.194], [9.854, 8.056, 14.376], [6.472, 6.472, 23.956], [8.452, -0.152, 16.414], [-0.147, 6.472, 22.485], [5.101, 6.467, 22.482], [2.518, 4.714, 23.59], [8.356, 1.414, 17.628], [6.299, 1.92, 17.752], [6.851, 5.669, 12.794], [5.772, 5.21, 17.851], [0.895, 8.82, 17.661], [7.156, 1.69, 13.712], [9.165, 9.998, 14.41], [0.049, 9.945, 20.33], [5.475, 6.621, 12.3], [0.795, 7.263, 15.841], [5.548, 10.262, 14.008], [3.428, 3.015, 17.256], [8.329, 1.55, 19.555], [6.986, 4.697, 15.338], [2.3, 1.657, 13.728], [5.76, 3.759, 13.831], [2.228, 5.644, 16.623], [3.629, 4.603, 19.198], [5.162, 6.48, 10.552], [4.419, 5.503, 13.0], [4.976, 7.912, 17.854], [4.608, 1.991, 14.854], [1.181, -0.076, 16.968], [8.168, 6.684, 14.416], [0.081, 9.095, 11.395], [1.138, 3.906, 18.374]]}, "run_times": ["melt and quench of 2 cells with the learned potential PET-MAD, 64 runs (166 atoms): 2,123 to 7,068 s each on 4 vCPUs (AMD EPYC, Intel Xeon).", "r²SCAN relaxation in VASP, 128 runs (166 atoms): 1,186 to 7,533 s each on 16 vCPUs (AMD EPYC, Intel Xeon).", "HSE06 single point in VASP, 4 runs (166 atoms): 1,596 to 2,105 s each on 16 vCPUs (AMD EPYC)."]}